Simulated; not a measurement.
{"material": "HfSi₂ on N-terminated diamond(001)", "family": "contacts to diamond", "design": {"semiconductor": "diamond", "face": "(001)", "contact": "HfSi2", "termination": "N"}, "name": "HfSi₂ on N-terminated diamond(001)", "semiconductor": "diamond", "semiconductor_face": "(001)", "contact": "HfSi2", "contact_structure": "C49", "contact_space_group": "Cmcm", "spin": "none, so any magnetic order is left out", "terminating_element": "N", "segregated_element": null, "method": "Periodic cells of alternating semiconductor and contact, each with two interfaces and its own orientation of the contact, which takes the strain. The learned potential PET-MAD chose each cell's endings and arrangement. Our DFT code then relaxed all but the semiconductor's middle in r²SCAN (PAW, 480 eV). A barrier joins r²SCAN's Fermi level to the bulk's HSE06 band edges through the electrostatic potential in that middle, with spin–orbit coupling in the valence edge. It and the interface energy are means of the cell's two interfaces. The interface energy is against the bulk semiconductor and the strained contact, whose strain energy is the learned potential's, at the chemical potentials given, which are in the middle of any range that is left free, and against the pure element for any added atoms. That with no reservoir has each cell at the potentials that favour it least, of those that the two crystals allow. A relaxation has settled once its forces are under 0.12 eV/Å and the next step promises under 0.03 eV, or once they are under 0.35 eV/Å and two steps have gained under 0.03 eV.", "check_against_measurements": {"summary": "This method failed its comparison with measurements on such contacts. Against published hole barriers of 38 contacts on bare or terminated diamond, it was 0.62 eV off (root mean square), and 0.31 eV too high on average. The difference between two contacts or terminations was 0.66 eV off, which ties with the 0.67 eV of predicting none. Compounds and interface energies are unchecked. That comparison came before terminated faces were made to keep their order, and a rerun of most of those cases was no better. The calculated gap is 5.30 eV, against a measured 5.47 (as quoted by Baumann and Nemanich, Journal of Applied Physics 83, 2072, 1998). So these values are this method's, and aren't known to be a real contact's.", "properties": {}}, "notes": ["with one cell, the barrier is that of the arrangement found, and another search could give a different one", "every interface is clean and at 0 K; the search lets the outer 3 to 4 Å of each crystal mix, which for a reactive metal can take up most or all of the contact, as that may be only 11 Å thick", "the search is short and can miss the lowest arrangement, and the barriers have no image lowering or band bending", "the k-mesh is shifted to leave out the zone's centre, so states at a band's very edge aren't sampled; a negative barrier means that the Fermi level lies in the band, and its size is rough", "VASP supplied the band edges' small steps from the k-mesh to the true extrema, and the spin–orbit shift", "each face has one terminating atom for each of its outer atoms, and the search favoured arrangements that keep that layer on it under the contact"], "electron_barrier_eV": 2.75, "hole_barrier_eV": 2.55, "hse06_band_gap_eV": 5.3, "interface_energy_J_per_m2": 1.7, "interface_energy_with_no_reservoir_J_per_m2": 2.23, "values_are": "means over the cells", "cells_without_a_result": 0, "barrier_standard_error_eV": 0.17, "barrier_standard_error_is": "from the 0.17 eV by which such a contact's cells usually scatter", "chemical_potentials_against_the_elements_eV": {"C": 0.0, "Hf": -0.84, "Si": -0.42}, "cells": [{"contact_face": "(010)", "contact_strains_percent": [-2.2, -2.6], "area_angstrom2": 25.4, "formula": "C72Hf8N8Si12", "electron_barrier_eV": 2.75, "hole_barrier_eV": 2.55, "interface_energy_J_per_m2": 1.7, "k_mesh": [6, 6, 1], "largest_force_eV_per_angstrom": 0.181, "relaxation_settled": true, "thickest_mixed_layer_angstrom": 0.0, "contact_atoms": 20, "contact_atoms_over_3.6_angstrom_from_the_semiconductors": 16, "structure_from_the_learned_potential": {"lattice_angstrom": [[5.035, 0.0, 0.0], [0.0, 5.035, 0.0], [-1.256, 0.004, 31.345]], "species": ["Si", "Si", "Si", "Si", "Hf", "Hf", "N", "N", "N", "N", "C", "C", "C", "C", "C", "C", "C", "C", "C", "C", "C", "C", "C", "C", "C", "C", "C", "C", "C", "C", "C", "C", "C", "C", "C", "C", "C", "C", "C", "C", "C", "C", "C", "C", "C", "C", "C", "C", "C", "C", "C", "C", "C", "C", "C", "C", "C", "C", "C", "C", "C", "C", "C", "C", "C", "C", "C", "C", "C", "C", "C", "C", "C", "C", "C", "C", "C", "C", "C", "C", "C", "C", "N", "N", "N", "N", "Hf", "Hf", "Si", "Si", "Si", "Si", "Hf", "Hf", "Si", "Si", "Si", "Si", "Hf", "Hf"], "cartesian_positions_angstrom": [[3.78, 5.027, -11.508], [1.262, 2.51, -11.508], [3.78, 2.512, -11.502], [1.262, 5.029, -11.502], [2.519, 1.255, -9.345], [0.001, 3.773, -9.343], [3.779, 5.037, -7.982], [1.257, 2.508, -7.984], [1.265, 5.032, -7.984], [3.779, 2.51, -7.984], [-0.001, 2.484, -7.119], [2.521, 5.005, -7.115], [2.518, 2.547, -7.124], [0.005, 0.027, -7.123], [2.515, 3.773, -6.218], [5.036, 3.775, -6.228], [-0.0, 1.252, -6.221], [2.522, 1.262, -6.229], [3.777, 3.774, -5.34], [1.262, 1.257, -5.342], [1.255, 3.776, -5.336], [3.778, 1.256, -5.341], [3.779, 5.035, -4.447], [1.257, 5.038, -4.448], [3.775, 2.512, -4.442], [1.26, 2.513, -4.446], [2.518, 2.518, -3.561], [2.518, 0.0, -3.561], [0.0, 2.518, -3.561], [0.0, 0.0, -3.561], [2.518, 3.777, -2.67], [2.518, 1.259, -2.67], [0.0, 3.777, -2.67], [0.0, 1.259, -2.67], [3.777, 1.259, -1.78], [3.777, 3.777, -1.78], [1.259, 1.259, -1.78], [1.259, 3.777, -1.78], [3.777, 2.518, -0.89], [3.777, 5.036, -0.89], [1.259, 2.518, -0.89], [1.259, 5.036, -0.89], [0.0, 0.0, 0.0], [0.0, 2.518, 0.0], [2.518, 0.0, 0.0], [2.518, 2.518, 0.0], [0.0, 1.259, 0.89], [0.0, 3.777, 0.89], [2.518, 1.259, 0.89], [2.518, 3.777, 0.89], [1.259, 3.777, 1.78], [1.259, 1.259, 1.78], [3.777, 3.777, 1.78], [3.777, 1.259, 1.78], [1.259, 0.0, 2.67], [1.259, 2.518, 2.67], [3.777, 0.0, 2.67], [3.777, 2.518, 2.67], [2.518, 2.518, 3.561], [2.518, 0.0, 3.561], [5.036, 2.518, 3.561], [5.036, 0.0, 3.561], [2.514, 3.775, 4.452], [5.033, 1.259, 4.455], [2.516, 1.26, 4.456], [5.032, 3.776, 4.45], [1.255, 3.782, 5.343], [3.775, 3.778, 5.345], [3.773, 1.265, 5.336], [1.257, 1.262, 5.337], [1.251, 2.518, 6.231], [3.77, 0.007, 6.232], [1.26, 0.002, 6.23], [3.772, 2.526, 6.234], [5.032, 0.005, 7.113], [2.514, 2.53, 7.109], [5.03, 2.524, 7.12], [2.513, 5.048, 7.114], [2.519, 1.302, 8.0], [5.03, 3.808, 8.009], [5.032, 1.238, 8.016], [2.514, 3.757, 8.001], [1.256, 3.784, 8.867], [3.77, 3.778, 8.869], [3.768, 1.272, 8.866], [1.263, 1.268, 8.862], [0.004, 2.519, 10.233], [2.52, 5.039, 10.231], [1.263, 3.778, 12.389], [3.78, 1.26, 12.39], [1.263, 1.261, 12.396], [3.78, 3.779, 12.395], [0.002, 5.035, 14.531], [2.52, 2.518, 14.531], [2.52, 5.036, 15.336], [0.002, 2.518, 15.336], [3.78, 3.775, 16.897], [1.262, 1.257, 16.897], [1.262, 3.775, 17.701], [3.78, 1.257, 17.701]]}, "structure_relaxed_in_r2scan": {"lattice_angstrom": [[5.035, 0.0, 0.0], [0.0, 5.035, 0.0], [-1.258, 0.005, 31.41]], "species": ["Si", "Si", "Si", "Si", "Hf", "Hf", "N", "N", "N", "N", "C", "C", "C", "C", "C", "C", "C", "C", "C", "C", "C", "C", "C", "C", "C", "C", "C", "C", "C", "C", "C", "C", "C", "C", "C", "C", "C", "C", "C", "C", "C", "C", "C", "C", "C", "C", "C", "C", "C", "C", "C", "C", "C", "C", "C", "C", "C", "C", "C", "C", "C", "C", "C", "C", "C", "C", "C", "C", "C", "C", "C", "C", "C", "C", "C", "C", "C", "C", "C", "C", "C", "C", "N", "N", "N", "N", "Hf", "Hf", "Si", "Si", "Si", "Si", "Hf", "Hf", "Si", "Si", "Si", "Si", "Hf", "Hf"], "cartesian_positions_angstrom": [[3.779, 5.034, -11.523], [1.261, 2.516, -11.523], [3.779, 2.516, -11.528], [1.261, 5.034, -11.528], [2.519, 1.258, -9.359], [0.002, 3.776, -9.358], [3.779, 5.036, -7.984], [1.261, 2.516, -7.984], [1.261, 5.035, -7.985], [3.779, 2.516, -7.986], [0.002, 2.481, -7.124], [2.52, 5.006, -7.122], [2.519, 2.55, -7.124], [0.002, 0.034, -7.123], [2.52, 3.776, -6.222], [5.038, 3.775, -6.242], [0.001, 1.258, -6.219], [2.519, 1.261, -6.235], [3.783, 3.776, -5.343], [1.262, 1.258, -5.339], [1.258, 3.776, -5.343], [3.776, 1.258, -5.34], [3.776, 5.034, -4.449], [1.259, 5.034, -4.449], [3.776, 2.518, -4.45], [1.259, 2.519, -4.45], [2.518, 2.518, -3.561], [2.518, 0.0, -3.561], [0.0, 2.518, -3.561], [0.0, 0.0, -3.561], [2.518, 3.777, -2.67], [2.518, 1.259, -2.67], [0.0, 3.777, -2.67], [0.0, 1.259, -2.67], [3.777, 1.259, -1.78], [3.777, 3.777, -1.78], [1.259, 1.259, -1.78], [1.259, 3.777, -1.78], [3.777, 2.518, -0.89], [3.777, 5.036, -0.89], [1.259, 2.518, -0.89], [1.259, 5.036, -0.89], [0.0, 0.0, 0.0], [0.0, 2.518, 0.0], [2.518, 0.0, 0.0], [2.518, 2.518, 0.0], [0.0, 1.259, 0.89], [0.0, 3.777, 0.89], [2.518, 1.259, 0.89], [2.518, 3.777, 0.89], [1.259, 3.777, 1.78], [1.259, 1.259, 1.78], [3.777, 3.777, 1.78], [3.777, 1.259, 1.78], [1.259, 0.0, 2.67], [1.259, 2.518, 2.67], [3.777, 0.0, 2.67], [3.777, 2.518, 2.67], [2.518, 2.518, 3.561], [2.518, 0.0, 3.561], [5.036, 2.518, 3.561], [5.036, 0.0, 3.561], [2.517, 3.776, 4.451], [5.038, 1.258, 4.451], [2.517, 1.26, 4.45], [5.038, 3.777, 4.451], [1.26, 3.78, 5.343], [3.778, 3.779, 5.338], [3.776, 1.263, 5.337], [1.26, 1.259, 5.34], [1.258, 2.518, 6.23], [3.776, 0.004, 6.228], [1.263, 0.004, 6.234], [3.779, 2.52, 6.229], [5.036, 0.002, 7.113], [2.519, 2.524, 7.11], [5.036, 2.52, 7.124], [2.521, 5.046, 7.129], [2.518, 1.3, 8.015], [5.036, 3.809, 8.013], [5.036, 1.231, 8.013], [2.519, 3.752, 8.011], [1.261, 3.781, 8.875], [3.776, 3.777, 8.874], [3.778, 1.266, 8.876], [1.26, 1.262, 8.874], [0.004, 2.522, 10.249], [2.522, 5.039, 10.248], [1.263, 3.78, 12.418], [3.78, 1.263, 12.418], [1.263, 1.263, 12.412], [3.78, 3.78, 12.412], [0.004, 5.039, 14.567], [2.521, 2.522, 14.567], [2.521, 5.039, 15.369], [0.004, 2.522, 15.369], [3.78, 3.78, 16.929], [1.262, 1.263, 16.929], [1.262, 3.78, 17.732], [3.78, 1.263, 17.732]]}}], "notes_on_the_results": {"notes": ["the search could add or remove atoms at the chemical potentials given, as if from a reservoir, and the interface energy includes what that gained; had the two crystals been their only source, with pure elements left over, the same cells would give 2.23 J/m², or less if those elements reacted in turn"]}, "run_times": ["structure search with the learned potential PET-MAD (100 atoms): 657 s on 16 vCPUs (Intel Xeon).", "r²SCAN relaxation in our DFT code (100 atoms): 265 s on 16 vCPUs (AMD EPYC).", "r²SCAN single point in our DFT code (100 atoms): 97 s on 16 vCPUs (AMD EPYC)."]}